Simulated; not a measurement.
{"formula": "Ti3Al4C6", "space_group": "R-3m", "property": "band gap", "method": {"name": "HSE06, without phonons or spin–orbit coupling", "program": "dft", "known_error": "In our tests HSE06 closed several narrow gaps, of up to 0.3 eV, and an optical one of 0.75 eV. A zero can also be false where the real crystal has a lower symmetry."}, "structure": {"cell": {"a": 3.214, "c": 47.064}, "sites": [["Ti", "3a", 0, 0, 0], ["Ti", "6c", 0, 0, 0.385], ["Al", "6c", 0, 0, 0.1469], ["Al", "6c", 0, 0, 0.2351], ["C", "6c", 0, 0, 0.0789], ["C", "6c", 0, 0, 0.1939], ["C", "6c", 0, 0, 0.3073]], "relaxed_in": "r²SCAN", "starting_structure": "a guess, made by putting other elements into another crystal's structure, and relaxing or resizing it with learned potentials"}, "values": {"band_gap_eV": 0.0}, "ground_state": {"method": "r²SCAN", "program": "dft", "energy_above_hull_meV_per_atom": 75, "band_gap_eV": 0.0, "magnetic_order": "none"}, "run_times": {"this_property": ["HSE06 single point with band energies (13 atoms, 169 k-points, bands at 4 k-points): 40 min on 16 vCPUs (AMD EPYC)."]}}